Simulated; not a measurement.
{"material": "amorphous Si₉₁Sr₉ oxynitride with 22% N", "family": "silicate glasses and oxynitrides", "design": {"base": "Si", "second": "Sr", "second_percent": 9, "third": null, "third_percent": 0, "fourth": null, "fourth_percent": 0, "nitrogen": 22}, "nominal_atomic_percent": {"N": 13.91, "O": 49.33, "Si": 33.45, "Sr": 3.31}, "method": "One cell of this glass, which learned potentials quenched from the melt and DFT then relaxed. One cell's values scatter about the glass's. Springs kept the hot anions from pairing. So fast a quench leaves more disorder than a real glass has, and the composition may really crystallise or unmix. VASP then calculated the cells in r²SCAN+rVV10 at one k-point, without spin. A cell counts as relaxed if no force is over 0.15 eV/Å. A learned potential proposes how the ions follow a strain or a field, and directions in which it slides are pinned. That can leave one cell's modulus a fifth too high. The moduli are Voigt's averages, an upper bound. Neighbours are counted within 1.32 times the cation's usual distance to its three nearest anions, and their means are over the cations. The mean bond length averages each kind of bond's median. The formation energy is from the elements' crystals and molecules, whose runs had their own cutoff and k-meshes, with no correction. The electrons' responses are plain r²SCAN's. The spectrum is of independent electrons on a finer mesh, with the empty bands raised by HSE06's shift. Tauc's line is fitted where α is 30,000 to 200,000 per cm, and no gap is given where it ends well below the cells' lowest transitions. The index is at 633 nm, from ε∞ in a finite field, with that spectrum's dispersion.", "check_against_measurements": {"summary": "Against measurements on dense films and bulk glasses of oxides and oxynitrides, this method's mean error, and its root-mean-square error in a change, were: density 1% low and 5% (45 cases); Young's modulus 18% low and 21% (29 cases); index 1% high and 3% (34 cases); dielectric constant κ 3% low and 37% (76 cases); Tauc gap 13% low and 23% (31 cases, and 1 with no value). Over amorphous materials of all sorts, they were 1% high and 2% for 50 bond lengths, and 1% high and 13% for 53 coordination numbers. No formation energy or thermal conductivity was compared.", "properties": {"density": {"bar": "met", "least_change_taken_as_resolved": "12%"}, "Young's modulus": {"bar": "missed, with an error in a change of 21% (23% among films), against a bar of 11% and 64% for predicting no change", "least_change_taken_as_resolved": "26%"}, "refractive index": {"bar": "missed, with an error in a change of 4.1% among films, against a bar of 3.5% and 19% for predicting no change", "least_change_taken_as_resolved": "7%"}, "dielectric constant κ": {"bar": "missed, with an error in a change of 37% (45% among films), against a bar of 15% and 90% for predicting no change", "least_change_taken_as_resolved": "57%"}, "Tauc gap": {"bar": "missed, with an error in a change of 23%, against a bar of 9% and 39% for predicting no change", "least_change_taken_as_resolved": "26%"}, "mean bond length": {"bar": "missed, with an error in a change of 2.7% among films, against a bar of 2% and 22% for predicting no change", "least_change_taken_as_resolved": "4%"}, "mean coordination number": {"bar": "missed, with an error in a change of 13% (15% among films), against a bar of 10% and 69% for predicting no change", "least_change_taken_as_resolved": "17%"}}}, "atoms_in_the_cell": {"N": 14, "O": 50, "Si": 34, "Sr": 3}, "density_g_per_cm3": 2.724, "youngs_modulus_gpa": 104.418, "mean_coordination": 4.405, "mean_bond_length_angstrom": 1.84, "formation_energy_ev_per_atom": -2.528, "static_dielectric_constant": 6.117, "refractive_index": 1.625, "tauc_gap_ev": 6.167, "bulk_modulus_gpa": 75.977, "shear_modulus_gpa": 41.079, "electronic_dielectric_constant": 2.599, "hse06_gap_between_levels_at_gamma_ev": 4.705, "failures": [], "structure_from_the_learned_potential": {"cubic_cell_side_angstrom": 11.072, "positions_angstrom": {"N": [[3.026, 3.204, 4.299], [7.091, 4.284, 5.786], [2.49, 3.389, 8.427], [9.296, 5.744, 4.627], [4.361, 5.204, 1.159], [8.707, 4.176, 10.043], [0.22, 4.021, 3.743], [0.065, 0.414, 1.102], [7.711, 10.021, 6.015], [9.725, 0.428, 4.558], [1.681, 6.269, 8.341], [8.386, 10.817, 0.041], [5.139, 7.412, 2.422], [10.844, 10.248, 6.431]], "O": [[5.693, 0.028, 10.595], [5.556, 11.031, 6.106], [9.839, 1.728, 10.265], [0.446, 6.747, 3.595], [9.154, 4.915, 7.449], [7.089, 9.069, 1.624], [1.888, 9.028, 8.296], [2.254, 6.656, 1.657], [7.892, 6.852, 6.244], [0.851, 10.518, 3.625], [4.256, 3.072, 10.441], [8.22, 2.904, 3.876], [9.09, 8.248, 0.008], [3.566, 1.027, 9.076], [3.38, 10.041, 10.794], [2.101, 4.989, 10.66], [9.619, 8.594, 4.891], [6.465, 3.81, 0.231], [0.934, 8.814, 1.881], [6.599, 4.797, 2.934], [5.609, 5.984, 7.254], [4.556, 3.798, 6.386], [3.187, 7.267, 10.319], [0.336, 5.592, 6.057], [10.924, 3.251, 0.718], [10.053, 6.429, 9.531], [0.096, 4.081, 9.253], [1.438, 7.916, 6.113], [0.693, 8.072, 10.318], [1.925, 1.984, 10.852], [4.536, 5.359, 4.09], [4.858, 10.217, 8.306], [7.609, 6.495, 8.812], [6.416, 3.835, 8.473], [5.588, 2.65, 4.267], [4.624, 2.65, 1.914], [1.037, 1.703, 5.076], [3.916, 0.67, 3.573], [9.591, 9.677, 2.165], [2.819, 5.65, 5.886], [5.846, 9.482, 3.931], [2.05, 10.552, 5.933], [7.186, 0.548, 3.768], [6.231, 8.482, 7.495], [7.323, 1.844, 9.8], [8.942, 1.579, 1.95], [7.361, 10.688, 8.537], [7.58, 7.489, 3.615], [10.694, 6.583, 1.122], [1.587, 2.132, 2.449]], "Si": [[4.232, 2.196, 3.428], [3.057, 6.05, 0.373], [5.892, 4.4, 7.045], [8.478, 5.203, 6.026], [6.383, 8.333, 2.9], [0.928, 1.94, 1.013], [1.373, 2.842, 3.92], [9.553, 0.85, 0.565], [8.622, 1.29, 3.583], [8.656, 7.358, 4.758], [9.338, 10.117, 5.601], [2.987, 2.419, 9.67], [0.821, 7.198, 2.102], [4.302, 10.748, 9.739], [0.48, 0.161, 5.095], [0.082, 10.182, 2.248], [10.217, 3.306, 10.262], [5.144, 5.785, 2.632], [1.276, 9.395, 6.786], [7.169, 0.259, 10.001], [8.901, 5.497, 8.954], [1.609, 6.395, 6.641], [7.145, 3.406, 9.888], [3.677, 4.522, 5.155], [1.941, 7.719, 9.308], [11.023, 5.447, 4.491], [6.796, 3.684, 4.176], [6.772, 7.044, 7.541], [8.498, 9.408, 0.97], [10.4, 7.376, 10.767], [6.302, 10.13, 7.406], [6.582, 10.594, 4.879], [4.89, 3.656, 0.693], [1.661, 4.661, 9.084]], "Sr": [[3.611, 9.798, 2.079], [3.455, 1.319, 6.53], [9.213, 4.415, 2.135]]}}, "structure_relaxed_by_dft": {"cubic_cell_side_angstrom": 11.051, "positions_angstrom": {"N": [[3.022, 3.206, 4.276], [7.071, 4.263, 5.78], [2.488, 3.385, 8.4], [9.269, 5.729, 4.611], [4.355, 5.176, 1.165], [8.694, 4.167, 10.013], [0.205, 4.007, 3.736], [0.07, 0.409, 1.09], [7.686, 10.032, 6.002], [9.714, 0.434, 4.556], [1.693, 6.272, 8.333], [8.369, 10.799, 0.041], [5.121, 7.395, 2.416], [10.82, 10.241, 6.436]], "O": [[5.67, 0.027, 10.58], [5.531, 11.026, 6.092], [9.832, 1.723, 10.225], [0.448, 6.739, 3.602], [9.141, 4.907, 7.431], [7.058, 9.056, 1.607], [1.892, 9.028, 8.291], [2.258, 6.634, 1.671], [7.861, 6.837, 6.225], [0.855, 10.507, 3.617], [4.268, 3.07, 10.398], [8.213, 2.901, 3.871], [9.071, 8.227, 0.017], [3.555, 1.016, 9.053], [3.353, 10.004, 10.776], [2.096, 4.982, 10.649], [9.606, 8.575, 4.904], [6.471, 3.78, 0.255], [0.926, 8.791, 1.88], [6.6, 4.783, 2.924], [5.583, 5.971, 7.238], [4.538, 3.781, 6.379], [3.199, 7.255, 10.315], [0.327, 5.586, 6.056], [10.909, 3.239, 0.713], [10.043, 6.426, 9.502], [0.108, 4.076, 9.231], [1.441, 7.914, 6.106], [0.703, 8.066, 10.316], [1.945, 1.98, 10.84], [4.555, 5.351, 4.098], [4.84, 10.183, 8.292], [7.591, 6.497, 8.793], [6.399, 3.834, 8.471], [5.576, 2.637, 4.254], [4.61, 2.611, 1.899], [1.046, 1.708, 5.079], [3.906, 0.657, 3.587], [9.565, 9.667, 2.172], [2.803, 5.637, 5.869], [5.822, 9.467, 3.92], [2.043, 10.539, 5.92], [7.181, 0.541, 3.738], [6.205, 8.47, 7.435], [7.312, 1.833, 9.771], [8.938, 1.592, 1.94], [7.343, 10.647, 8.525], [7.58, 7.494, 3.588], [10.679, 6.557, 1.119], [1.586, 2.119, 2.447]], "Si": [[4.218, 2.185, 3.421], [3.063, 6.032, 0.384], [5.871, 4.385, 7.041], [8.458, 5.185, 6.011], [6.363, 8.321, 2.888], [0.934, 1.933, 1.007], [1.367, 2.84, 3.913], [9.54, 0.853, 0.552], [8.616, 1.292, 3.571], [8.637, 7.344, 4.746], [9.319, 10.108, 5.596], [2.988, 2.416, 9.641], [0.821, 7.176, 2.105], [4.281, 10.719, 9.723], [0.488, 0.163, 5.094], [0.081, 10.165, 2.244], [10.204, 3.301, 10.233], [5.144, 5.77, 2.629], [1.269, 9.389, 6.787], [7.15, 0.25, 9.985], [8.884, 5.495, 8.934], [1.603, 6.392, 6.635], [7.135, 3.393, 9.875], [3.671, 4.516, 5.144], [1.956, 7.72, 9.305], [10.996, 5.435, 4.488], [6.783, 3.673, 4.17], [6.745, 7.037, 7.521], [8.475, 9.394, 0.973], [10.386, 7.364, 10.747], [6.28, 10.116, 7.384], [6.556, 10.589, 4.86], [4.886, 3.633, 0.691], [1.671, 4.661, 9.067]], "Sr": [[3.597, 9.763, 2.091], [3.432, 1.333, 6.512], [9.18, 4.401, 2.112]]}}, "run_times": ["melt and quench on the learned potential PET-MAD-S 1.6 (with VASP's single points, to correct its pressure), 6 runs (100 to 101 atoms): 5,862 to 7,423 s each on 4 vCPUs (AMD EPYC).", "r²SCAN+rVV10 relaxation in VASP, 6 runs (100 to 101 atoms): 338 to 11,086 s each on 16 vCPUs (AMD EPYC).", "r²SCAN response to a field in VASP, 4 runs (100 to 101 atoms): 1,685 to 4,202 s each on 16 vCPUs (AMD EPYC).", "r²SCAN+rVV10 force constants in VASP, 4 runs (100 to 101 atoms): 456 to 680 s each on 16 vCPUs (AMD EPYC).", "r²SCAN+rVV10 elastic constants in VASP, 6 runs (100 to 101 atoms): 902 to 1,558 s each on 16 vCPUs (AMD EPYC, Intel Xeon).", "HSE06 levels in VASP, 4 runs (100 to 101 atoms): 122 to 215 s each on 16 vCPUs (AMD EPYC).", "r²SCAN optical spectrum in VASP, 4 runs (100 to 101 atoms): 498 to 819 s each on 16 vCPUs (AMD EPYC)."]}